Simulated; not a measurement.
{"formula": "AgHg2AlS4", "space_group": "I-42m", "property": "self-trapping of a carrier as a small polaron", "of": {"carrier": "electron"}, "method": {"name": "r²SCAN supercell at one k-point, searched from several distortions in PBEsol, with the carrier's self-interaction avoided by taking its energy from an orbital of the distorted, neutral cell and its forces from a run with a twentieth of it", "program": "VASP 6.6.1, with our DFT code for the permittivities", "known_error": "In 34 cases in oxides and halides, of which only three were free holes, it agreed with measurement on whether a carrier traps itself."}, "notes": ["A starting distortion around a single atom was calculated for Hg, and for no other element.", "The values leave out spin–orbit coupling.", "The remaining notes are on the crystal's structure and ground state.", "r²SCAN puts Cu's and Ag's filled d levels too high, so such a compound's gap is typically 0.6 to 1.1 eV too narrow, and can close."], "structure": {"cell": {"a": 5.837, "c": 11.056}, "sites": [["Ag", "2a", 0, 0, 0], ["Hg", "4d", 0, 0.5, 0.25], ["Al", "2b", 0, 0, 0.5], ["S", "8i", 0.2283, 0.2283, 0.3865]], "relaxed_in": "r²SCAN", "starting_structure": "a calculated one, made by putting other elements into a structure from the Materials Project or the Crystallography Open Database and relaxing it with the learned potential PET-OMat"}, "values": {"trapping_energy_eV": 0.0}, "ground_state": {"method": "r²SCAN", "program": "our DFT code", "energy_above_hull_meV_per_atom": 22, "magnetic_order": "none"}, "notes_on_the_results": {"notes": ["The supercell has 48 atoms, and its images lie 10.8 Å apart. In that cell, at one mean-value k-point, away from Γ, VASP relaxed two starting distortions with PBEsol, in which none bound the electron, and then the likeliest of them with r²SCAN. In r²SCAN, at that k-point, the undistorted cell's lowest empty orbital is 55% on S and 38% on Hg, counting only what lies within spheres about the atoms, which would miss much of it if it is s-like.", "No self-trapped electron was found. From the likeliest starting structure it spread too far to count as localised in both functionals, even when the forces that it exerts on the atoms were artificially increased. So the trapping energy is given as 0. A large polaron, wider than the cell, isn't ruled out."]}, "run_times": {"this_property": ["Our DFT code, r²SCAN DFPT Γ-point phonons, permittivity and Born charges with their ground state (8 atoms, 147 k-points, 8×8×8 k-mesh for the density and further k-points of its own for the field's response): 38 s on 16 vCPUs (AMD EPYC).", "Our DFT code, r²SCAN DFPT Γ-point phonons with their ground state (8 atoms, 432 k-points): 45 s on 16 vCPUs (AMD EPYC).", "pydefect, finite-size charge corrections: 3 s on 4 vCPUs (Intel Xeon)."]}}